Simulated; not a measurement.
{"formula": "Cr3Ge", "space_group": "Pm-3n", "property": "Bader charges", "method": {"name": "r²SCAN, with Bader's analysis of the density", "program": "our DFT code", "known_error": "In our tests on over 100 crystals, our DFT code's and VASP's mean charges of an element differed by 0.01 e in the median, and by about 0.3 e at most, in perchlorates, where our DFT code's match a calculation with all the electrons."}, "notes": ["A Bader charge is not an oxidation state: in a salt it's usually smaller, and in an alloy it also counts how the atoms share the space.", "Our own script averages the atoms' charges, and gives any maximum of the density on a bond between two like atoms of a non-metal or metalloid to those atoms.", "Electrons between the atoms, as in an electride, count as an atom's unless the density has a maximum there.", "The remaining notes are on the crystal's structure and ground state.", "r²SCAN puts the magnetic metals Cr, Fe and Co too low in energy beside many of their compounds, so one that has been made can seem unstable, most of all where that element is among its competing phases.", "r²SCAN can give a metal moments that are too large, or that the real one lacks, and can choose the wrong order."], "caution": "The crystal's structure or ground state is in some doubt; see the notes after the results.", "values": {"mean_charges_e": {"Cr": 0.34, "Ge": -1.02}, "mean_basin_volumes_Å3": {"Cr": 11.5, "Ge": 16.6}}, "structure": {"cell": {"a": 4.676}, "sites": [["Cr", "6c", 0.25, 0, 0.5], ["Ge", "2a", 0, 0, 0]], "relaxed_in": "r²SCAN", "starting_structure": "a calculated one from the Materials Project"}, "ground_state": {"method": "r²SCAN", "program": "our DFT code", "energy_above_hull_meV_per_atom": 37, "magnetic_order": "antiferromagnetic"}, "notes_on_the_results": {"notes": ["The remaining notes are on the crystal's structure and ground state.", "In its magnetic order, a distortion strains the crystal by up to 0.8% and shifts atoms by up to 0.01 Å, which is averaged out in the structure that is given."]}, "run_times": {"this_property": ["Our DFT code, r²SCAN single point with Bader charges (8 atoms, 864 k-points, spin-polarised): 72 s on 4 vCPUs (AMD EPYC)."]}}